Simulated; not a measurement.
{"material": "amorphous SiO₂/largely crystalline HfO₂ with an oxide layer of 75% Gd and 25% Mg", "family": "dipole layers between amorphous silica and largely crystalline hafnia", "design": {"dopant": "Gd", "codopant": "Mg", "share": 25}, "added_cations_1e14_per_cm2": {"Gd": 5.44, "Mg": 1.81}, "method": "Learned potentials made this structure. NEP89 quenched the two films, and PET-MAD relaxed them, and then, with every mass set to 25 u, melted the middle of the stack at 5000 K, held it at 3200 K for 4.5 ps, cooled it to 1400 K in 9 ps and then to 100 K, and relaxed it. r²SCAN in VASP at 420 eV (PAW, Γ point, dipole correction) then relaxed it for up to 12 steps, towards 0.12 eV/Å. Atoms tagged 0 stayed where the potentials put them, and those tagged 2 moved as one body. A threshold shift is the vacuum step of a blank, which is the same stack with a layer of HfO₂, less this stack's. The learned potential is poor for open 4f shells, so it melted Y in place of Gd, and only the DFT relaxation tells the two apart. There Gd is trivalent, with its 4f electrons held in the core, so their levels are left out of the gap. Our DFT code has no PAW file of Eu, Gd or Yb with 4f in the core, so VASP calculated these cells. The undoped ones are our DFT code's.", "check_against_measurements": "This method missed its check: for six elements, differences between mean shifts were 0.32 V off, where 0.25 was allowed and predicting no change gives 0.44. That supports a large change's direction, and not its size. The other quantities are unchecked. Measured with Gd alone, in other stacks: about −0.35 V from a cap of unknown dose, though +0.11 V without the gate's silicon overlayer (Caraveo-Frescas et al., Applied Physics Letters, 2012).", "limits": "There is no silicon channel, gate metal or fixed charge, and the layer was put at the interface by hand. The potentials have no explicit long-range electrostatics. PET-MAD's energies favour large dipoles more than r²SCAN's do, so it probably exaggerates differences between layers. The slab's free faces can set its gap. The melt's height is fixed by an assumed volume for each oxide, which the added thickness mostly repeats.", "note": "This is one small glass. Its step scatters from glass to glass by 0.6 to 1.2 V, depending on the layer, so only the mean of many is a prediction. A state's shares are of its weight inside VASP's PAW spheres, and another division would give other shares.", "zero_of_the_shifts": "The blank only adds HfO₂ to HfO₂, which should shift nothing, yet its vacuum step lies 0.26 ± 0.05 V from that of the stack with no layer, for an unknown cause. So the zero of these shifts is unsure by about that much, and those from the blank were mostly more negative than the measured ones.", "threshold_shift_of_all_cells_V": {"mean": -0.456, "standard_error": 0.075, "cells": 126, "mean_from_the_stack_with_no_layer": -0.186}, "r2SCAN": {"vacuum_step_hafnia_less_silica_eV": -1.928, "slab_gap_eV": 3.504, "highest_filled_state_shares": {"O": 0.98, "Si": 0.01, "Hf": 0.0, "Gd": 0.02, "Mg": 0.0}, "lowest_empty_state_shares": {"O": 0.14, "Si": 0.0, "Hf": 0.86, "Gd": 0.0, "Mg": 0.0}, "threshold_shift_V": 0.309, "largest_force_left_eV_per_angstrom": 0.106, "dopants": {"Gd": {"effective_coordination_number": 5.16, "oxygen_bond_angstrom": 2.281, "share_of_its_oxygens_on_Si": 0.58, "share_of_its_oxygens_on_Hf": 0.46}, "Mg": {"effective_coordination_number": 4.78, "oxygen_bond_angstrom": 2.019, "share_of_its_oxygens_on_Si": 0.7, "share_of_its_oxygens_on_Hf": 0.6}}, "Si_O_Si_bridges": 40, "oxygens_on_one_Si": 16, "O_O_bonds": 0}, "structure_from_the_learned_potentials": {"cell_angstrom": [10.5, 10.5, 29.0], "elements": "O O O O O O Si Si O Si Si O Si Si O O O Si O O O O O Si O Si O O O O O O Si O O Si Si Si O Si O O O O Si O O O Si O O Si Si Si O Si O O O Si O Si O O O Si O O O Si O O O Hf O Hf O O Hf O O O O O Hf Hf O O O O O O Hf O Hf O O O O Hf O O O O O O Hf Hf Hf Hf O O Hf O O O Hf Hf O O O Hf O O O Hf Hf Hf O Hf O O O Hf Hf O O Hf O O O O O Hf O Gd O Gd O Gd O Mg O O Mg O Gd O O Gd Gd O O", "tags": "0100101101011100000011111000011001011101100101010000111000100011111111112112211222121222121121121111222111121211222221222121222221211211121121111111111111111111111", "positions_angstrom": [[6.141, 8.973, 7.434], [9.628, 3.921, 13.019], [9.391, 1.949, 9.194], [10.166, 5.298, 6.388], [0.931, 7.876, 10.038], [6.963, 2.756, 8.547], [8.342, 3.214, 9.293], [10.478, 4.04, 14.389], [1.742, 6.793, 5.616], [4.79, 8.765, 10.568], [8.683, 5.002, 6.994], [8.69, 0.396, 11.218], [8.152, 4.044, 12.375], [4.97, 10.143, 15.622], [5.403, 3.307, 6.589], [3.148, 7.397, 7.793], [1.824, 9.548, 8.117], [3.17, 6.574, 6.388], [3.683, 3.306, 8.567], [4.172, 9.455, 9.183], [5.392, 7.267, 10.28], [7.254, 2.967, 13.212], [8.529, 7.422, 14.228], [3.99, 3.203, 10.265], [5.812, 9.73, 11.286], [0.199, 6.823, 6.138], [8.494, 9.266, 6.71], [4.538, 7.1, 5.66], [6.724, 8.22, 5.139], [4.78, 1.881, 10.67], [1.521, 3.9, 13.793], [7.877, 6.436, 6.773], [0.592, 8.653, 8.704], [2.605, 3.289, 11.25], [10.077, 9.801, 9.188], [9.054, 0.409, 9.614], [8.94, 6.91, 12.732], [8.831, 9.762, 12.45], [7.638, 0.006, 8.948], [4.683, 5.839, 9.917], [10.475, 5.338, 15.428], [3.407, 5.007, 6.64], [8.854, 4.558, 8.568], [1.537, 2.434, 17.835], [5.357, 8.448, 6.077], [8.19, 2.536, 17.816], [4.016, 9.436, 6.419], [4.842, 9.222, 14.213], [8.147, 7.855, 5.928], [7.968, 3.675, 6.309], [6.979, 1.038, 6.601], [7.304, 10.127, 7.422], [2.202, 2.795, 12.748], [3.43, 8.752, 13.438], [7.649, 10.239, 13.45], [4.506, 4.257, 7.555], [0.11, 7.644, 7.54], [5.345, 5.358, 8.469], [4.979, 4.448, 10.764], [3.329, 9.028, 7.868], [9.567, 7.525, 5.16], [6.842, 2.643, 6.937], [8.024, 3.406, 10.866], [10.333, 9.852, 13.032], [3.586, 2.347, 13.504], [4.289, 2.522, 14.939], [3.642, 8.418, 11.819], [3.611, 9.944, 16.459], [3.109, 5.979, 10.133], [1.013, 0.25, 13.701], [7.887, 5.651, 12.36], [0.813, 0.523, 15.241], [10.39, 3.611, 23.859], [3.478, 9.279, 18.628], [10.499, 7.809, 19.647], [10.389, 10.301, 22.334], [5.139, 9.183, 22.047], [6.92, 5.513, 20.187], [4.988, 6.583, 19.75], [5.138, 6.461, 21.847], [5.14, 3.931, 22.037], [6.887, 3.612, 23.857], [3.439, 5.253, 19.895], [8.639, 9.186, 22.041], [5.015, 1.678, 19.749], [6.889, 5.05, 22.328], [10.391, 6.417, 23.799], [10.387, 1.168, 23.811], [6.892, 2.605, 20.014], [1.638, 9.181, 22.042], [10.466, 5.378, 20.274], [10.294, 7.939, 16.657], [1.638, 7.709, 23.431], [3.324, 0.078, 20.199], [5.418, 5.457, 16.059], [8.64, 3.936, 22.045], [8.755, 10.443, 18.086], [2.731, 7.442, 14.071], [5.642, 5.675, 18.048], [6.853, 9.538, 18.283], [5.146, 1.21, 21.85], [8.639, 6.463, 21.845], [3.386, 8.857, 23.861], [8.09, 7.883, 18.403], [2.146, 7.794, 17.935], [5.301, 1.198, 15.121], [6.955, 4.072, 18.538], [1.639, 2.462, 23.436], [8.865, 6.524, 19.784], [5.138, 7.71, 23.434], [1.148, 1.575, 12.733], [10.338, 0.038, 20.186], [10.391, 5.048, 22.328], [3.389, 6.414, 23.803], [1.643, 6.458, 21.845], [10.387, 8.858, 23.858], [3.389, 10.295, 22.333], [10.367, 9.171, 18.205], [6.888, 6.418, 23.802], [6.889, 8.859, 23.86], [8.64, 1.216, 21.85], [1.452, 1.385, 19.706], [1.641, 3.929, 22.041], [7.018, 10.421, 20.141], [3.39, 3.608, 23.858], [3.39, 5.047, 22.328], [8.638, 7.713, 23.429], [5.14, 2.464, 23.432], [3.391, 1.166, 23.802], [8.61, 1.357, 19.671], [1.635, 1.209, 21.853], [7.272, 4.529, 16.346], [6.421, 9.689, 16.216], [6.889, 10.301, 22.335], [3.088, 3.794, 17.957], [1.567, 10.372, 18.22], [1.447, 5.143, 18.059], [8.639, 2.463, 23.436], [5.135, 0.299, 18.35], [10.245, 2.545, 19.649], [6.893, 1.169, 23.81], [3.188, 2.587, 19.731], [5.308, 8.248, 18.633], [1.688, 6.52, 19.62], [3.33, 7.799, 20.098], [7.508, 2.587, 15.416], [5.343, 3.721, 14.95], [6.436, 1.182, 11.733], [2.456, 10.015, 13.485], [10.212, 3.646, 17.635], [6.334, 7.043, 15.518], [6.895, 8.605, 14.402], [10.458, 6.468, 12.59], [3.292, 2.519, 16.187], [2.102, 0.929, 16.543], [9.737, 2.978, 15.415], [1.815, 6.849, 11.553], [8.588, 8.267, 11.85], [5.125, 3.175, 18.202], [1.702, 6.712, 16.034], [8.537, 6.612, 16.258], [8.764, 5.257, 18.24], [3.451, 5.311, 16.454]]}, "structure_after_r2SCAN": {"cell_angstrom": [10.5, 10.5, 29.0], "elements": "O O O O O O Si Si O Si Si O Si Si O O O Si O O O O O Si O Si O O O O O O Si O O Si Si Si O Si O O O O Si O O O Si O O Si Si Si O Si O O O Si O Si O O O Si O O O Si O O O Hf O Hf O O Hf O O O O O Hf Hf O O O O O O Hf O Hf O O O O Hf O O O O O O Hf Hf Hf Hf O O Hf O O O Hf Hf O O O Hf O O O Hf Hf Hf O Hf O O O Hf Hf O O Hf O O O O O Hf O Gd O Gd O Gd O Mg O O Mg O Gd O O Gd Gd O O", "tags": "0100101101011100000011111000011001011101100101010000111000100011111111112112211222121222121121121111222111121211222221222121222221211211121121111111111111111111111", "positions_angstrom": [[6.141, 8.973, 7.434], [9.622, 3.885, 12.805], [9.391, 1.949, 9.194], [10.166, 5.298, 6.388], [0.944, 7.87, 10.03], [6.963, 2.756, 8.547], [8.345, 3.205, 9.266], [10.431, 3.939, 14.194], [1.742, 6.793, 5.616], [4.801, 8.727, 10.525], [8.683, 5.002, 6.994], [8.692, 0.396, 11.192], [8.102, 4.017, 12.287], [4.95, 10.059, 15.416], [5.403, 3.307, 6.589], [3.148, 7.397, 7.793], [1.824, 9.548, 8.117], [3.17, 6.574, 6.388], [3.683, 3.306, 8.567], [4.172, 9.455, 9.183], [5.4, 7.223, 10.269], [7.262, 2.925, 13.145], [8.483, 7.44, 14.049], [3.954, 3.174, 10.226], [5.827, 9.665, 11.282], [0.199, 6.823, 6.138], [8.494, 9.266, 6.71], [4.538, 7.1, 5.66], [6.724, 8.22, 5.139], [4.695, 1.815, 10.598], [1.488, 3.8, 13.652], [7.877, 6.436, 6.773], [0.592, 8.653, 8.704], [2.538, 3.259, 11.143], [10.077, 9.801, 9.188], [9.062, 0.41, 9.6], [8.872, 6.886, 12.571], [8.79, 9.708, 12.36], [7.638, 0.006, 8.948], [4.695, 5.795, 9.914], [10.388, 5.214, 15.251], [3.407, 5.007, 6.64], [8.854, 4.558, 8.568], [1.537, 2.368, 17.601], [5.357, 8.448, 6.077], [8.177, 2.431, 17.577], [4.016, 9.436, 6.419], [4.797, 9.137, 14.025], [8.147, 7.855, 5.928], [7.968, 3.675, 6.309], [6.979, 1.038, 6.601], [7.304, 10.127, 7.422], [2.124, 2.682, 12.596], [3.376, 8.7, 13.276], [7.638, 10.207, 13.387], [4.506, 4.257, 7.555], [0.11, 7.644, 7.54], [5.345, 5.358, 8.469], [4.961, 4.396, 10.768], [3.329, 9.028, 7.868], [9.567, 7.525, 5.16], [6.842, 2.643, 6.937], [7.935, 3.368, 10.807], [10.302, 9.718, 12.918], [3.485, 2.145, 13.319], [4.245, 2.417, 14.708], [3.6, 8.386, 11.68], [3.588, 9.847, 16.242], [3.114, 5.904, 10.034], [0.95, 0.166, 13.554], [7.812, 5.618, 12.266], [0.745, 0.45, 15.093], [10.382, 3.535, 23.538], [3.472, 9.184, 18.366], [10.477, 7.715, 19.343], [10.38, 10.226, 22.013], [5.13, 9.107, 21.725], [6.896, 5.422, 19.898], [4.98, 6.487, 19.441], [5.13, 6.385, 21.526], [5.131, 3.856, 21.716], [6.878, 3.536, 23.536], [3.428, 5.168, 19.594], [8.63, 9.111, 21.72], [5.013, 1.6, 19.452], [6.88, 4.974, 22.006], [10.383, 6.342, 23.478], [10.378, 1.092, 23.49], [6.879, 2.519, 19.729], [1.629, 9.106, 21.721], [10.452, 5.297, 19.969], [10.252, 7.844, 16.432], [1.629, 7.633, 23.11], [3.338, -0.007, 19.904], [5.39, 5.312, 15.765], [8.631, 3.861, 21.724], [8.738, 10.343, 17.803], [2.679, 7.367, 13.861], [5.644, 5.596, 17.756], [6.845, 9.445, 18.019], [5.138, 1.135, 21.529], [8.63, 6.388, 21.523], [3.377, 8.782, 23.54], [8.036, 7.782, 18.15], [2.104, 7.742, 17.682], [5.274, 1.105, 14.903], [6.93, 3.989, 18.262], [1.63, 2.387, 23.114], [8.853, 6.443, 19.49], [5.13, 7.635, 23.113], [1.04, 1.482, 12.566], [10.328, -0.057, 19.886], [10.382, 4.972, 22.007], [3.381, 6.339, 23.482], [1.635, 6.383, 21.524], [10.378, 8.783, 23.537], [3.38, 10.22, 22.012], [10.38, 9.106, 17.93], [6.879, 6.342, 23.481], [6.88, 8.784, 23.538], [8.631, 1.14, 21.529], [1.444, 1.31, 19.421], [1.632, 3.854, 21.72], [7.01, 10.341, 19.853], [3.381, 3.533, 23.537], [3.381, 4.972, 22.007], [8.629, 7.638, 23.108], [5.132, 2.388, 23.111], [3.383, 1.091, 23.481], [8.595, 1.27, 19.375], [1.626, 1.134, 21.532], [7.201, 4.359, 16.102], [6.402, 9.578, 15.98], [6.88, 10.226, 22.014], [3.08, 3.722, 17.72], [1.571, 10.297, 17.97], [1.44, 5.081, 17.793], [8.631, 2.388, 23.115], [5.154, 0.228, 18.057], [10.229, 2.437, 19.382], [6.885, 1.093, 23.489], [3.181, 2.493, 19.467], [5.301, 8.178, 18.386], [1.668, 6.452, 19.33], [3.321, 7.699, 19.804], [7.524, 2.312, 15.267], [5.23, 3.654, 14.618], [6.402, 1.184, 11.637], [2.411, 9.963, 13.364], [10.199, 3.573, 17.368], [6.248, 6.914, 15.206], [6.806, 8.519, 14.154], [10.374, 6.408, 12.45], [3.286, 2.42, 15.983], [2.096, 0.854, 16.326], [9.718, 2.831, 15.174], [1.8, 6.711, 11.494], [8.513, 8.242, 11.686], [5.106, 3.099, 17.936], [1.661, 6.611, 15.797], [8.458, 6.535, 16.041], [8.716, 5.16, 17.984], [3.446, 5.211, 16.234]]}, "run_times": ["melt and quench of 2 cells with the learned potential PET-MAD, 64 runs (163 atoms): 2,871 to 4,697 s each on 4 vCPUs (AMD EPYC).", "r²SCAN relaxation in VASP, 126 runs (163 atoms): 988 to 4,144 s each on 16 vCPUs (AMD EPYC, Intel Xeon).", "HSE06 single point in VASP, 4 runs (163 atoms): 1,244 to 1,640 s each on 16 vCPUs (AMD EPYC, Intel Xeon)."]}